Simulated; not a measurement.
{"formula": "RbMgF3", "space_group": "P6_3/mmc", "property": "band gap under pressure", "method": {"name": "r²SCAN, from cells of slightly less and more volume with the shape and atoms relaxed, at 0 K", "program": "dft", "known_error": "In our tests of r²SCAN on nine mostly stiff crystals without moments, the gap's dE/d ln V was on average 1.0 eV from the measured one and its dE/dP 7 meV per GPa, though a soft crystal's error per GPa can be many times that."}, "notes": ["The remaining notes are on the crystal's structure and ground state.", "The gap of a halide in r²SCAN is typically 25 to 35% too narrow, by our tests."], "values": {"gap_slope_with_pressure_meV_per_GPa": 123, "gap_slope_with_log_volume_eV": -8.0, "least_direct_gap_slope_with_log_volume_eV": -8.0, "hydrostatic_bulk_modulus_GPa": 65.0}, "structure": {"cell": {"a": 5.827, "c": 14.191}, "sites": [["Rb", "2b", 0, 0, 0.25], ["Rb", "4f", "1/3", "2/3", 0.0977], ["Mg", "2a", 0, 0, 0], ["Mg", "4f", "1/3", "2/3", 0.6528], ["F", "6h", 0.5202, 0.0404, 0.25], ["F", "12k", 0.1659, 0.3318, 0.5797]], "relaxed_in": "r²SCAN", "starting_structure": "a calculated one from the Materials Project"}, "ground_state": {"method": "r²SCAN", "program": "dft", "energy_above_hull_meV_per_atom": 0, "band_gap_eV": 8.0, "magnetic_order": "none"}, "notes_on_the_results": {"notes": ["With 2% less and more volume (steps of 0.02 in ln V), and the shape and atoms relaxed, the pressure changes by +1.36 and −1.24 GPa, which is a bulk modulus of 65.0 GPa. Each 1% of volume changes a by 0.35% and c by 0.29%.", "The r²SCAN gap changes by +162 meV when squeezed and by −158 meV when stretched, so dE/d ln V is −8.00 eV and dE/dP is 123.0 meV per GPa.", "The gap stays direct, so the least direct gap has nearly the same slope."]}, "run_times": {"this_property": ["r²SCAN relaxation in a fixed cell, 5 runs (30 atoms, 147 k-points): from 7 s (1 step) to 20 s (5 steps) on 16 vCPUs, summing to 62 s.", "r²SCAN single point with band energies, 3 runs (30 atoms, 32 k-points, bands at 20 k-points): 5 to 8 s each on 16 vCPUs (AMD EPYC), summing to 19 s.", "Together these used 22 vCPU-minutes."]}}